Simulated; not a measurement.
{"formula": "TiRh3Al2", "space_group": "P4/mmm", "property": "optical response and colour of a metal", "method": {"name": "r²SCAN", "program": "dft", "known_error": "In our tests on 21 metals, its reflectance near 633 nm missed the measured one by 4 percentage points in the median, but by 19 to 28 in copper, TiN and AuAl₂, and in an earlier test by 38 in VN."}, "notes": ["The spectrum is that of independent particles, without local fields or spin–orbit coupling. The free electrons' damping isn't calculated, but taken as 0.1 eV. The transitions between bands are smeared by 0.1 eV, and their lifetimes, which would smooth peaks and dips, are left out.", "A reflectance is a flat surface's at normal incidence, and the colour is that of its mirror reflection in daylight. They and ε are means over polarisations. The film is free-standing and has that mean ε, and the sunlight is AM1.5G. The sphere is far smaller than the wavelength, and a value for a range is a mean over photon energy. The dip is the lowest clear local minimum from 390 to 750 nm, and its place is only rough.", "The lowest plasmon is taken as the first energy at which ε₁ rises through zero with an ε₂ under 2, or under 5 if that zero is sharp. The strongest peak of energy loss can lie far higher. Over 8 eV ε₁ often grazes zero, so the plasmon can be many eV wide, and another zero could have counted. Its energy hasn't been tested against measurement."], "structure": {"cell": {"a": 3.06, "c": 8.851}, "sites": [["Ti", "1a", 0, 0, 0], ["Rh", "1d", 0.5, 0.5, 0.5], ["Rh", "2h", 0.5, 0.5, 0.1679], ["Al", "2g", 0, 0, 0.3381]], "relaxed_in": "r²SCAN", "starting_structure": "a calculated one from the Alexandria database"}, "values": {"unscreened_plasma_energy_of_free_electrons_eV": 3.74, "least_unscreened_plasma_energy_over_polarisations_eV": 2.58, "polarisation_of_plasmon_and_onset": "across c", "lowest_plasmon_eV": 17.84, "interband_onset_eV": null, "reflectance_percent": {"450 nm": 42, "550 nm": 40, "633 nm": 44, "650 nm": 45}, "permittivity_at_633_nm": {"ε1": 4.2, "ε2": 14}, "dip_in_reflectance": {"wavelength_nm": 520, "reflectance_percent": 39}, "interband_ε2": {"0.5 eV": 28, "0.75 eV": 27, "1 eV": 28, "1.25 eV": 24, "1.5 eV": 19, "2 eV": 14, "3 eV": 19, "5 eV": 9.1}, "colour_CIELAB": {"L*": 70, "a*": 4, "b*": -2, "C*": 5}, "sunlight_absorbed_by_an_opaque_piece_percent": 50, "daylight_through_a_10_nm_film_percent": 34, "width_of_hyperbolic_range_eV": 0.0, "absorption_of_a_small_sphere_in_water_um2_per_um3": {"400 to 700 nm": 11, "700 to 1350 nm": 6.2}, "mean_interband_ε2_from_800_to_2500_nm": 26}, "ground_state": {"method": "r²SCAN", "program": "dft", "energy_above_hull_meV_per_atom": 65, "magnetic_order": "none"}, "notes_on_the_results": {"notes": ["The free electrons' plasma energy is 3.74 eV (4.2 across c and 2.6 along c). The plasmon is given for light polarised across c, where the crystal conducts best. That polarisation's ε₁ first rises through zero at 1.04 eV, but with an ε₂ of 24 that is too damped to count as a plasmon. The lowest zero that is sharp, or has little loss, is the plasmon at 17.84 eV.", "Up to 8 eV, the mean ε₂ of the transitions between bands has a local peak of 21 at 3.2 eV. For light polarised across c, the ε₂ of the transitions between bands is already over 1 at 0.3 eV, the lowest energy that is looked at, so no onset is given. A clear window, in which it stays under 1 just above the plasmon, is looked for only where the plasmon lies under 5 eV.", "At 633 nm, depending on the polarisation, it reflects 43% across c and 46% along c, a contrast of 3 points.", "Between 0.5 and 5 eV, a small sphere of it in water absorbs with its most prominent peak at 2.20 eV, where its cross-section for each volume is 12 μm² per μm³ and ε is 6.0 + 13i for the polarisation that absorbs most. By 5 eV that cross-section has risen further, to 56. The sphere's plasmon needs ε₁ near −3.5 and a small ε₂.", "From 0.45 eV to 1.04 eV, ε₁ is negative for one polarisation and positive for another, and that is the widest of several such stretches. But to count as hyperbolic it has to be larger in size than ε₂ in both, and no such range is 0.05 eV wide. Within that stretch it comes nearest at 0.54 eV, where ε is −28 + 47i across c and 15 + 22i along c."]}, "run_times": {"this_property": ["r²SCAN single point with independent-particle optics (6 atoms, 726 k-points, 363-point k-mesh for the optics, 83 bands, k·p interpolation between the k-points): 51 s on 4 vCPUs (AMD EPYC)."]}}